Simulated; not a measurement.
{"conductor": "NiAl (CsCl type)", "space_group": "Pm-3m (221)", "shape": "a free-standing (110) film", "atoms_in_the_bare_cut's_repeat": "Al15Ni15", "cover_on_the_upper_face": "O", "nominal_thickness_nm_at_r²SCAN's_lattice": 3.04, "series": ["The (110) films of NiAl (CsCl type), with O on the upper face", "Covers on the 3.04 nm (110) film of NiAl (CsCl type)"], "about": "The ballistic conductance counts the channels that are open along the current, with the atoms at rest. It's the most that this perfect periodic structure could pass, with ideal contacts, and isn't a resistivity: a real line conducts far less once it's longer than a mean free path, and roughness can scatter its surface's states most.", "method": "Plane-wave PAW DFT in VASP, in r²SCAN, PBEsol and RPBE, at 450 eV, with the datasets O, Al and Ni, about 13 Å of vacuum and no dipole correction. The structure is r²SCAN's, and in PBEsol and RPBE it's scaled evenly to that method's own bulk volume, without being relaxed again. The self-consistent run, which gives the work function, has a Gaussian smearing of 0.06 eV, and k-points that span 60 Å or more. In its fixed potential we took the bands and their slopes at 192 k-points in r²SCAN. Our own script then continued each level linearly across its cell of that mesh, found the chemical potential at 300 K, and averaged the number of open channels over the electrons' energies. The bulk's values are calculated likewise, along the same direction. The nominal thickness is that of a layer that holds the conductor's atoms at the bulk's mean volume for an atom. The adsorption energy is over the bare film and half of a molecule of O2, at 0 K and with no zero-point energy, so a negative one binds. 1 fΩ m² is 10⁻¹⁵ Ω m², and one quantum is 77.5 µS.", "structure_found_by": "It's a flat cut through the crystal. It keeps r²SCAN's bulk lattice along its plane, in the shortest repeat. PBEsol relaxed all its atoms, both as cut and from a shaken start with no symmetry. The shaken one ended no lower, to within 9 meV, so r²SCAN then relaxed the other. Longer repeats and other packings weren't searched, so it needn't be the lowest form, and a real film might reconstruct or break up. One O atom in each repeat was then set on the upper face at 6 places in turn, and the whole film was shaken and relaxed in PBEsol. Those ended up to 1.23 eV apart, and r²SCAN relaxed the lowest, in any symmetry that it nearly had and that cost it no energy. Other coverages, other orders and starts beneath the face weren't tried. The cover has one atom in each repeat of the bare film, or 8.6 per nm². It's perfectly ordered, so it changes the bands but scatters nothing. Its atoms lie 2.9 Å apart, in rows that are 4.0 Å apart and run at 0° to [001] and 90° to [1-10]. r²SCAN's relaxation has 0.1 eV of smearing, and k-points that span 40 Å or more. With those it also tried a start with parallel moments and one with mixed signs. No moment of 0.1 μB stayed that lowers the cell by 3 meV, so the final runs start with no spin.", "tests": "Our sums gave free electrons' exact conductance within 1% in one, two and three dimensions, but they can miscount at a node or a small gap, usually upwards, unless the mesh there is very fine. Several metals' bulk conductances are within about 1% of those that a second code, our DFT code, gave by another method, and CoSi's and CuAl2's within 3%. A finer mesh moved most tested bulks' by at most about 1%. In seven films, of Cu, Ru, Mo, NiAl, MoP, CoSi and NbAs, a cutoff of 600 eV, 5 Å more vacuum, denser k-points or a finer mesh for the bands moved r²SCAN's conductance by at most 1.1%, its excess energy by 0.4% and its work function by 0.03 eV (0.7%). ", "lab_check": "The conductance hasn't been checked against measurements. The work functions missed our check, on 24 clean faces of ten elements, in films of 1.5 nm or more, against Derry, Kern and Worth's recommended values (as arXiv:1902.07811 quotes them). On average r²SCAN's were 0.28 eV (5.9%) off, PBEsol's 0.20 eV (4.2%) and RPBE's 0.41 eV (8.7%), mostly too low, where our mark was 5%. Their changes between faces were 38 to 43% off, against a mark of 35%, though about 89% had the right sign.", "results": {"r²SCAN": {"ballistic_conductance_along": {"[001]": {"in_quanta_of_2e2_over_h_per_nm_of_width": 32.3, "per_area_of_the_cross_section_per_fOhm_m2": 0.825, "the_bulk's_per_fOhm_m2": 0.988, "over_the_bulk's": 0.835, "over_the_bare_film's": 0.876, "quanta_with_the_chemical_potential_shifted_by_eV": {"-0.2": 32.1, "-0.1": 32.7, "+0.1": 31.3, "+0.2": 30.6}, "conductivity_over_the_bulk's_if_all_states_had_one_lifetime": 0.669}, "[1-10]": {"in_quanta_of_2e2_over_h_per_nm_of_width": 23.9, "per_area_of_the_cross_section_per_fOhm_m2": 0.61, "the_bulk's_per_fOhm_m2": 1.03, "over_the_bulk's": 0.594, "over_the_bare_film's": 0.682, "quanta_with_the_chemical_potential_shifted_by_eV": {"-0.2": 21.8, "-0.1": 22.9, "+0.1": 23.5, "+0.2": 24.3}, "conductivity_over_the_bulk's_if_all_states_had_one_lifetime": 0.452}}, "density_of_states_at_the_chemical_potential_per_eV_and_atom_of_the_conductor": 0.407, "the_bulk's_density_of_states": 0.391, "mean_of_the_two_faces'_work_functions_eV": 5.26, "adsorption_energy_eV_per_atom": -3.66}, "PBEsol": {"lengths_scaled_by": 1.0003, "ballistic_conductance_along": {"[001]": {"in_quanta_of_2e2_over_h_per_nm_of_width": 32.3, "per_area_of_the_cross_section_per_fOhm_m2": 0.824, "the_bulk's_per_fOhm_m2": 0.995, "over_the_bulk's": 0.828, "over_the_bare_film's": 0.861, "quanta_with_the_chemical_potential_shifted_by_eV": {"-0.2": 32.1, "-0.1": 32.5, "+0.1": 30.9, "+0.2": 30.7}, "conductivity_over_the_bulk's_if_all_states_had_one_lifetime": 0.655}, "[1-10]": {"in_quanta_of_2e2_over_h_per_nm_of_width": 24.5, "per_area_of_the_cross_section_per_fOhm_m2": 0.626, "the_bulk's_per_fOhm_m2": 1.03, "over_the_bulk's": 0.607, "over_the_bare_film's": 0.69, "quanta_with_the_chemical_potential_shifted_by_eV": {"-0.2": 22.5, "-0.1": 23.5, "+0.1": 24.5, "+0.2": 25.4}, "conductivity_over_the_bulk's_if_all_states_had_one_lifetime": 0.457}}, "density_of_states_at_the_chemical_potential_per_eV_and_atom_of_the_conductor": 0.421, "the_bulk's_density_of_states": 0.401, "mean_of_the_two_faces'_work_functions_eV": 5.24, "adsorption_energy_eV_per_atom": -3.51}, "RPBE": {"lengths_scaled_by": 1.0186, "ballistic_conductance_along": {"[001]": {"in_quanta_of_2e2_over_h_per_nm_of_width": 31.6, "per_area_of_the_cross_section_per_fOhm_m2": 0.793, "the_bulk's_per_fOhm_m2": 0.966, "over_the_bulk's": 0.821, "over_the_bare_film's": 0.856, "quanta_with_the_chemical_potential_shifted_by_eV": {"-0.2": 32.5, "-0.1": 32.3, "+0.1": 29.8, "+0.2": 30.2}, "conductivity_over_the_bulk's_if_all_states_had_one_lifetime": 0.652}, "[1-10]": {"in_quanta_of_2e2_over_h_per_nm_of_width": 24.4, "per_area_of_the_cross_section_per_fOhm_m2": 0.611, "the_bulk's_per_fOhm_m2": 0.997, "over_the_bulk's": 0.613, "over_the_bare_film's": 0.691, "quanta_with_the_chemical_potential_shifted_by_eV": {"-0.2": 22.8, "-0.1": 23.4, "+0.1": 24.9, "+0.2": 24.7}, "conductivity_over_the_bulk's_if_all_states_had_one_lifetime": 0.47}}, "density_of_states_at_the_chemical_potential_per_eV_and_atom_of_the_conductor": 0.448, "the_bulk's_density_of_states": 0.425, "mean_of_the_two_faces'_work_functions_eV": 5.06, "adsorption_energy_eV_per_atom": -3.14}}, "agreement_on_the_conductance_per_area": {"[001]": {"range_across_methods_as_percent_of_their_mean": 4, "it_is": "below the bulk's in every method"}, "[1-10]": {"range_across_methods_as_percent_of_their_mean": 3, "it_is": "below the bulk's in every method"}}, "inside_the_film": {"about": "In r²SCAN. The shares of the conductance along [001] weigh each state by its projections on the atoms' spheres, which favour d orbitals.", "layers": 15, "spacings_of_the_top_layers_in_the_bulk_and_here_A": [[2.023, 2.084], [2.023, 2.015], [2.023, 2.032]], "the_cover": {"atoms_per_nm2": 8.6, "height_over_the_conductor's_highest_atom_A": 0.8, "bonds_within_1.25_times_its_shortest_A": {"Al": [1.77, 1.77], "Ni": [1.94]}, "percent_of_the_conductance": 0.6}, "percent_of_the_conductance_by_layer_from_the_top": [["AlNi", 5.2], ["AlNi", 5.6], ["AlNi", 6.4], ["AlNi", 6.5], ["AlNi", 6.3], ["AlNi", 6.7], ["AlNi", 6.8], ["AlNi", 6.5], ["AlNi", 6.7], ["AlNi", 6.8], ["AlNi", 6.4], ["AlNi", 6.7], ["AlNi", 7.3], ["AlNi", 7.3], ["AlNi", 8.1]], "surface_states": {"about": "States with over three quarters of their weight within 5 Å of the outermost atoms. We haven't tested which of them are topological.", "percent_of_the_conductance": 4, "percent_of_the_atoms_that_lie_there": 35}}, "structure_in_r²SCAN": {"repeat_A": [[2.8616, 0.0, 0.0], [0.0, 4.0469, 0.0]], "currents'_directions": {"[001]": [1.0, 0.0, 0.0], "[1-10]": [0.0, 1.0, 0.0]}, "atoms_A": [["Al", 1.407, 2.025, 7.433], ["Ni", -0.024, 0.002, 7.611], ["Al", 1.407, 0.002, 9.523], ["Ni", -0.024, 2.026, 9.55], ["Al", 1.407, 2.027, 11.558], ["Ni", -0.024, 0.004, 11.542], ["Al", 1.407, 0.007, 13.579], ["Ni", -0.024, 2.03, 13.578], ["Al", 1.407, 2.032, 15.602], ["Ni", -0.024, 0.009, 15.608], ["Al", 1.407, 0.012, 17.629], ["Ni", -0.024, 2.035, 17.626], ["Al", 1.407, 2.041, 19.652], ["Ni", -0.024, 0.017, 19.653], ["Al", 1.407, 0.028, 21.677], ["Ni", -0.024, 2.05, 21.676], ["Al", 1.407, 2.071, 23.702], ["Ni", -0.024, 0.048, 23.7], ["Al", 1.407, 0.065, 25.721], ["Ni", -0.024, 2.091, 25.732], ["Al", 1.407, 2.093, 27.753], ["Ni", -0.024, 0.067, 27.742], ["Al", 1.407, 0.084, 29.772], ["Ni", -0.024, 2.104, 29.774], ["Al", 1.407, 2.134, 31.804], ["Ni", -0.024, 0.126, 31.805], ["Al", 1.407, 0.081, 33.781], ["Ni", -0.024, 2.113, 33.858], ["Al", 1.407, 2.002, 36.166], ["Ni", -0.024, -0.091, 35.641], ["O", 2.837, 1.336, 36.962]]}, "run_times": ["r²SCAN relaxation of a bulk crystal, in VASP, 2 runs (2 atoms): 11 to 27 s each on 16 vCPUs (AMD EPYC).", "r²SCAN bands of a bulk crystal, in VASP (2 atoms): 209 s on 16 vCPUs (AMD EPYC).", "PBEsol relaxation of a bulk crystal, in VASP, 2 runs (2 atoms): 7 to 8 s each on 16 vCPUs (AMD EPYC).", "PBEsol bands of a bulk crystal, in VASP (2 atoms): 84 s on 16 vCPUs (AMD EPYC).", "RPBE relaxation of a bulk crystal, in VASP, 2 runs (2 atoms): 8 to 10 s each on 16 vCPUs (AMD EPYC).", "RPBE bands of a bulk crystal, in VASP (2 atoms): 85 s on 16 vCPUs (AMD EPYC).", "PBEsol relaxation of a film, in VASP, 9 runs (30 to 31 atoms): 271 to 2,749 s each on 32 vCPUs (AMD EPYC, Intel Xeon).", "r²SCAN relaxation of a film, in VASP, 2 runs (30 to 31 atoms): 1,059 to 1,582 s each on 32 vCPUs (AMD EPYC, Intel Xeon).", "r²SCAN single point of a film, in VASP, 5 runs (30 to 31 atoms): 1,281 to 2,668 s each on 32 vCPUs (AMD EPYC, Intel Xeon).", "r²SCAN bands of a film, in VASP, 2 runs (30 to 31 atoms): 2,099 to 4,781 s each on 32 vCPUs (AMD EPYC).", "r²SCAN single point of a bulk crystal, in VASP (2 atoms): 75 s on 16 vCPUs (AMD EPYC).", "PBEsol bands of a film, in VASP, 2 runs (30 to 31 atoms): 1,760 to 2,040 s each on 32 vCPUs (AMD EPYC).", "PBEsol single point of a bulk crystal, in VASP (2 atoms): 38 s on 16 vCPUs (AMD EPYC).", "RPBE bands of a film, in VASP, 2 runs (30 to 31 atoms): 1,051 to 2,692 s each on 32 vCPUs (AMD EPYC).", "RPBE single point of a bulk crystal, in VASP (2 atoms): 42 s on 16 vCPUs (AMD EPYC).", "PBEsol relaxation of a film, in VASP, which ended unfinished (31 atoms): 5,860 s on 32 vCPUs (AMD EPYC).", "r²SCAN relaxation of a molecule, in VASP, 2 runs (2 atoms): 24 to 63 s each on 16 vCPUs (AMD EPYC).", "r²SCAN single point of a molecule, in VASP (2 atoms): 34 s on 16 vCPUs (AMD EPYC).", "PBEsol single point of a film, in VASP (30 atoms): 579 s on 32 vCPUs (Intel Xeon).", "PBEsol relaxation of a molecule, in VASP, 2 runs (2 atoms): 14 to 30 s each on 16 vCPUs (AMD EPYC).", "PBEsol single point of a molecule, in VASP (2 atoms): 14 s on 16 vCPUs (AMD EPYC).", "RPBE single point of a film, in VASP (30 atoms): 451 s on 32 vCPUs (Intel Xeon).", "RPBE relaxation of a molecule, in VASP, 2 runs (2 atoms): 17 to 28 s each on 16 vCPUs (AMD EPYC).", "RPBE single point of a molecule, in VASP (2 atoms): 13 s on 16 vCPUs (AMD EPYC)."]}